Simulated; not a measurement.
{"formula": "Y2C", "space_group": "R-3m", "property": "dilute substitutional solute", "of": {"solute": "Fe"}, "method": {"name": "r²SCAN+rVV10 supercell, relaxed in a fixed cell and corrected for its strain", "program": "dft", "known_error": "In pure non-magnetic metals, plain r²SCAN missed 22 measured heats of solution by 0.13 eV on average and up to 0.5, 32 changes of volume by 0.6 Å³ and up to 3.8, with transition metals' the worst, and 18 bindings with a vacancy by 0.07 eV and up to 0.2, and all three heats at saturation were 0.3 to 0.7 eV too high; no compound was checked; no magnet was checked in this functional."}, "notes": ["One atom of Fe took the place of one of Y or C in a ferromagnetic supercell of 48 atoms that repeats every 10.3 Å, and the atoms were relaxed in the fixed cell. Each of two unlike sites was calculated.", "No site between the atoms was calculated. Each relaxation kept its starting symmetry, so a lower form with less would have been missed. Zero-point motion and the entropy of vibrations are left out."], "caution": "Some of these results are doubtful; see the notes after them.", "structure": {"cell": {"a": 3.609, "c": 18.311}, "sites": [["Y", "6c", 0, 0, 0.2601], ["C", "3a", 0, 0, 0]], "relaxed_in": "r²SCAN+rVV10", "starting_structure": "a measured one from the Crystallography Open Database"}, "values": {"replaces": "Y", "heat_of_solution_from_its_element_eV": 1.82, "chemical_potential_of_the_replaced_atom_for_that_heat_from_its_element_eV": -0.33, "heat_of_solution_at_saturation_eV": 1.83, "change_of_volume_Å3_per_solute_atom": -12.0, "solute_moment_μB": -3.0}, "ground_state": {"method": "r²SCAN+rVV10", "program": "dft", "energy_above_hull_meV_per_atom": 0, "magnetic_order": "ferromagnetic"}, "notes_on_the_results": {"notes": ["Its heat of solution on Y is 1.82 eV, counted from ferromagnetic bcc Fe (space group Im-3m). That is for the growth of the host that favours the solute most, with a chemical potential, counted from the element at 0 K, of −0.33 eV for Y, in equilibrium with solid Y₃C₄ from the Materials Project. It would be 2.15 eV on C, in the growth that favours each. So those differences aren't site preferences. In a growth in which the host is poorest in Y, the Fe prefers the site of Y to that of C by 0.98 eV. In a growth in which the host is poorest in C, the Fe prefers the site of C to that of Y by 0.00 eV. At saturation the heat on Y is 1.83 eV, with chemical potentials, counted from the elements at 0 K, of 0.00 eV for Fe and −0.32 eV for Y, in equilibrium with elemental Fe and solid Y₁₂Fe₅C₁₅ from Alexandria. That heat depends on how stable solid Y₁₂Fe₅C₁₅ really is, for which only a predicted structure was used. The higher that is, the less dissolves. r²SCAN puts the magnetic metal Fe too low in energy beside many of its compounds, so a heat that is counted from it may be some tenths of an eV too high, above all where the solute loses its moment.", "Relaxing moves the nearest atoms: 3 C by 0.05 Å inwards on average. By the cell's stress and the host's bulk modulus, each atom of Fe would shrink the crystal by 12.0 Å³, or 52% of a mean atom's volume. For the fixed cell's strain, 0.02 eV has been taken off its energy there. The Fe has a moment of 3.05 μB, against the host's. It changes the crystal's net moment by −3.33 μB.", "The real host may have no moments, and any that they induce on the solute would then be false too.", "The remaining notes are on the crystal's structure and ground state.", "Learned potentials relaxed some other structures of this formula and put them higher, and DFT didn't calculate them, so one may still be lower.", "DFT often gives a metal weak moments that the real one lacks, so this one's may not be real."]}, "run_times": {"this_property": ["Choice of a supercell: 3 s on 16 vCPUs (AMD EPYC).", "r²SCAN+rVV10 single point, 3 runs (3 atoms, 2,048 k-points, spin-polarised): 19 to 20 s each on 4 vCPUs (AMD EPYC), summing to 58 s.", "r²SCAN+rVV10 single point, 6 runs (48 atoms, spin-polarised): from 63 s (3×3×3 k-mesh) to 6.5 min (128 k-points) on 16 vCPUs (AMD EPYC), summing to 16 min.", "r²SCAN+rVV10 relaxation in a fixed cell, 4 runs (48 atoms, 3×3×3 k-mesh, spin-polarised): from 69 s (4 steps) to 3.2 min (7 steps) on 16 vCPUs (AMD EPYC), summing to 9.1 min.", "Together these used 6.7 vCPU-hours.", "Its runs, timed or not, include those on the perfect crystal, but not any shared ones behind its elements' energies and its competing phases."]}}